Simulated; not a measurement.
{"step": "RhO(CH2CHCHCH2)* → RhO* + CH2CHCHCH2*", "face": "Rh(111)", "about": "Part of a network of reactions for the thermal atomic layer deposition of Rh on itself. The slab was cut from the crystal at rev-vdW-DF2's lattice (a = 3.811 Å), and is 6.6 Å thick, with its lowest 50% of atoms held. In rev-vdW-DF2's tests of this slab with Cl, CO and an adatom, a finer k-mesh than the energies' moved an energy of adsorption by up to 0.01 eV (0.6%), a wider cell (where the site was the same) by 0.04 eV (2.1%), and more held layers by 0.06 eV (3.0%), where the percentages are of those energies' mean size. The clean slab has no moment in rev-vdW-DF2, but r²SCAN+rVV10 has a magnetic state that is 3 meV an atom lower, which isn't used.", "method": "Plane-wave PAW DFT in our DFT code. rev-vdW-DF2 made the structures and vibrations, from starts that learned potentials proposed, and r²SCAN+rVV10, optB88-vdW and RPBE are single points on those structures. optB88-vdW is close kin to rev-vdW-DF2, so their agreement shows little, and RPBE has no dispersion, so it binds large fragments too weakly. A star marks what is adsorbed. Each fragment is alone in its cell on a clean face, where a film that grows is crowded and rough. Energies are electronic, with no zero-point energy unless they say so. The slab is Rh64, with its lowest 32 atoms held, in a cell of 1.01 nm² by 25 Å, with a dipole correction. Its k-mesh is 2×2 shifted for structures and 3×3 shifted for energies, which are extrapolated from a Gaussian smearing of 0.2 eV. Each energy had a search for lower electronic states. rev-vdW-DF2's also tested for a magnet, and the other methods have spin only where it found one. Wavenumbers are with the slab held still, so by the reduced mass the stretch of a bond to one of its atoms is too low, by up to about half where that atom is much the lighter. Reactants and products are each at their lowest found, and apart, from runs that aren't among those timed here. Atoms count as bonded within 1.22 times the sum of their covalent radii plus 0.1 Å, and hollows of different stacking aren't told apart.", "search": "The learned potential PET-MAD began 32 scans, and refined the lowest, which it also tried at 24 other places. Another learned potential climbed from 32 copies of the lowest tops. DFT tried 3 of the lowest paths, and a lower one may exist. Moves between sites and conformers are taken to be faster than the step. One calculator jumped between all these structures, which is the likely cause of any warning on its trajectory's energy.", "known_errors": ["Against 15 barriers of small molecules on Ru, Rh, Ir and NiAl, derived from measurements (three are those of functionals that match molecular beams, one of them RPBE), the mean absolute error was 0.41 eV (46% of the mean size) in rev-vdW-DF2, 0.50 (55%) in r²SCAN+rVV10, 0.35 (39%) in optB88-vdW and 0.16 (18%) in RPBE. On average rev-vdW-DF2 put the 7 from the gas 0.56 eV (77%) too low, the 5 splittings on the surface 0.29 eV (31%) too low and the 3 recombinations 0.28 eV (22%) too high. In rev-vdW-DF2, 29 differences between them of over 0.2 eV (0.87 on average) were 58% off, and 86% had the right sign. So rev-vdW-DF2 missed our pass mark (0.2 eV and 25%, with differences under 50% off and 85% right in sign). RPBE met it. Trends between faces are barely tested. No measured case had a halogen, a precursor or a large ligand, or was on Mo or a silicide.", "In all 26 whole reactions that were checked against tabulated enthalpies (of metal halides, carbonyls and RuO₄), all four methods put the way from the gaseous precursor to the film too far uphill, by a mean 1.6 to 1.9 eV a molecule (47% to 57% of the mean size). Their spread doesn't show this error, and how it's shared among the steps is unknown.", "A random 162 steps were searched again on PET-MAD alone, about three times as hard and from another seed. In rev-vdW-DF2 its top was over 0.1 eV lower (about 14% of a typical barrier) in 24, and that much higher in 11. Only 10 of the lower ones were converged saddles that lead to the products, and those were at most 0.5 eV lower.", "As a test of the program alone, VASP made r²SCAN+rVV10 single points on the same structures for 1099 steps of smaller fragments without spin. Its barriers differed from our DFT code's by a mean 0.004 eV (0.6% of their mean size), and by at most 0.03."], "outcome": "The top is a saddle that was converged on DFT's forces, with a negative curvature along its mode. DFT relaxations from its two sides gave the structures before and after it. Those could stop at 0.05 eV/Å, so either may be a shelf and no true minimum.", "top_above_the_reactants_eV": {"rev-vdW-DF2": 0.53, "r²SCAN+rVV10": 0.52, "optB88-vdW": 0.56, "RPBE": 0.75, "range": "0.23 eV, 39% of their mean size (0.04 eV without RPBE)"}, "reaction_energy_eV": {"rev-vdW-DF2": 0.24, "r²SCAN+rVV10": 0.23, "optB88-vdW": 0.25, "RPBE": 0.32, "range": "0.09 eV, 35% of their mean size (0.02 eV without RPBE)", "signs": "agree"}, "rates": {"about": "By transition-state theory, at kT/h over the highest in free energy of the top and the two sides, with no tunnelling, diffusion or count of equivalent paths. Where two fragments meet, a constant is per site, and is to be multiplied by both coverages. The adsorbate's atoms vibrate harmonically on a rigid slab, with imaginary modes and those under 50 cm⁻¹ raised to that, which understates the entropy of what is loosely bound.", "°C": [200, 300, 400], "forward": {"rev-vdW-DF2_zero_point_change_to_the_top_eV": -0.04, "rev-vdW-DF2_prefactor_over_the_top_at_300_°C_per_s": "2.0e+12", "log10_rate_constant_per_s": {"rev-vdW-DF2": [7.0, 8.0, 8.6], "r²SCAN+rVV10": [7.2, 8.1, 8.7], "optB88-vdW": [6.7, 7.7, 8.4], "RPBE": [4.8, 6.1, 7.0], "range": [2.4, 2.0, 1.7], "range_without_RPBE": [0.5, 0.4, 0.3]}}, "backward": {"rev-vdW-DF2_zero_point_change_to_the_top_eV": -0.06, "rev-vdW-DF2_prefactor_over_the_top_at_300_°C_per_s": "2.2e+12", "log10_rate_constant_per_s": {"rev-vdW-DF2": [9.8, 10.2, 10.6], "r²SCAN+rVV10": [9.8, 10.3, 10.6], "optB88-vdW": [9.6, 10.1, 10.4], "RPBE": [8.4, 9.1, 9.6], "range": [1.4, 1.2, 1.0], "range_without_RPBE": [0.2, 0.2, 0.2]}}}, "in_rev-vdW-DF2": {"apart": {"RhO(CH2CHCHCH2)*": "Rh to 3 Rh; C to 1 Rh (×2); O to 2 Rh", "RhO*": "Rh to 3 Rh; O to 2 Rh", "CH2CHCHCH2*": "C to 1 Rh (×4)"}, "along_the_path": {"before": {"eV_against_the_top_on_the_structures_mesh": -0.42, "parting_Rh1–C2_Å": 2.33, "bonded": "Rh to 3 Rh; C to 1 Rh (×4); O to 2 Rh"}, "top": {"eV_against_the_top_on_the_structures_mesh": 0.0, "parting_Rh1–C2_Å": 3.09, "bonded": "Rh to 3 Rh; C to 2 Rh; C to 1 Rh (×3); O to 2 Rh"}, "after": {"eV_against_the_top_on_the_structures_mesh": -0.21, "parting_Rh1–C2_Å": 4.0, "bonded": "Rh to 3 Rh; C to 1 Rh (×4); O to 2 Rh"}}, "at_the_top": {"bonds_to_the_slab_Å": {"Rh1–Rh(s)": [2.48, 2.58, 2.64], "C2–Rh(s)": [2.29, 2.46], "C5–Rh(s)": [2.11], "C7–Rh(s)": [2.21], "C9–Rh(s)": [2.15], "O12–Rh(s)": [2.01, 2.07]}, "own_bonds_Å": {"C2–C5": 1.45, "C5–C7": 1.46, "C7–C9": 1.42, "Rh1–O12": 1.96}, "bader_charge_e": -0.66, "bader_charges_e": {"Rh1": 0.27, "C2": -0.15, "C5": -0.07, "C7": -0.08, "C9": -0.09, "O12": -0.78}, "work_function_eV": {"clean": 5.43, "with_it": 4.46}, "d_band_centre_of_the_bonded_atoms_when_clean_eV": -1.77, "largest_move_of_a_slab_atom_Å": 0.23, "wavenumbers_cm-1": "121i 84 97 110 122 174 258 272 288 344 386 410 462 463 496 643 737 796 858 867 904 928 994 1131 1167 1183 1263 1324 1395 1455 2573 2951 3011 3015 3065 3098", "structure_Å": "Rh1 0.00 0.00 2.03; C2 -2.36 2.00 2.07; H3 -1.30 1.72 2.37; H4 -3.11 1.32 2.47; C5 -2.62 3.42 2.17; H6 -3.58 3.73 2.61; C7 -1.54 4.40 2.18; H8 -0.53 4.00 2.36; C9 -1.75 5.80 2.34; H10 -2.75 6.16 2.58; H11 -0.93 6.42 2.69; O12 1.01 -1.62 1.62; Rh(s) -0.29 -1.65 0.07; Rh(s) -1.62 0.74 0.09; Rh(s) 1.13 0.82 -0.02; Rh(s) -2.97 3.05 0.12; Rh(s) -1.58 5.42 0.23; Rh(s) 2.42 -1.55 0.10"}}, "run_times": ["a search for a fragment's poses with the learned potential PET-MAD (76 atoms): 511 s on 16 vCPUs (AMD EPYC).", "a search for a step's saddles with the learned potential PET-MAD (76 atoms): 1,707 s on 16 vCPUs (Intel Xeon).", "rev-vdW-DF2 search for a saddle and its ends in our DFT code, with the learned potential PET-MAD choosing the steps (76 atoms): 2,148 s on 16 vCPUs (Intel Xeon).", "rev-vdW-DF2 relaxation of a slab in our DFT code (64 atoms): 27 s on 16 vCPUs (AMD EPYC).", "rev-vdW-DF2 single point on a slab in our DFT code, with a search for lower electronic states, 3 runs (64 to 76 atoms): 18 to 416 s each on 16 vCPUs (AMD EPYC, Intel Xeon).", "r²SCAN+rVV10 single point on a slab in our DFT code, with a search for lower electronic states, 2 runs (64 to 76 atoms): 101 to 172 s each on 16 vCPUs (AMD EPYC).", "optB88-vdW single point on a slab in our DFT code, with a search for lower electronic states, 2 runs (64 to 76 atoms): 40 to 71 s each on 16 vCPUs (AMD EPYC).", "RPBE single point on a slab in our DFT code, with a search for lower electronic states, 2 runs (64 to 76 atoms): 29 to 159 s each on 16 vCPUs (AMD EPYC, Intel Xeon).", "searches for saddles and their ends with a learned potential, and not DFT (76 atoms): 11 s on one shared H100.", "rev-vdW-DF2 force constants of an adsorbate by finite differences in our DFT code, 2 runs (76 atoms): 648 to 957 s each on 16 vCPUs (AMD EPYC)."]}